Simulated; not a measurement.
{"formula": "NaPrP2S6", "space_group": "P2_1/c", "property": "Bader charges", "method": {"name": "r²SCAN, with Bader's analysis of the density", "program": "our DFT code", "known_error": "In our tests on ten compounds of lanthanides with 4f in the core, our DFT code's charge on the lanthanide was 0.03 to 0.08 e higher than VASP's, and no other element's differed by more."}, "notes": ["Sites are numbered by element in the order of the structure's list, and are given only where an element's atoms differ by 0.05 e or more.", "A Bader charge is not an oxidation state: in a salt it's usually smaller, and in an alloy it also counts how the atoms share the space.", "Our own script averages the atoms' charges, and gives any maximum of the density on a bond between two like atoms of a non-metal or metalloid to those atoms.", "The remaining notes are on the crystal's structure and ground state.", "Pr is calculated as trivalent, with its 4f electrons held in the core, so their moment and levels are left out. Its PAW file is pslibrary's, regenerated with an added f projector that was set by agreement with VASP.", "The gap in r²SCAN is usually too narrow, but the 4f levels that are left out, above all Pr's and Tb's, can really lie inside a wide gap, and make the real one narrower still."], "values": {"mean_charges_e": {"Na": 0.89, "Pr": 2.01, "P": 1.39, "S": -0.95}, "charges_of_unlike_sites_e": {"P1": 1.47, "P2": 1.31, "S1": -0.98, "S2": -0.92, "S3": -0.98, "S4": -0.98, "S5": -0.92, "S6": -0.91}, "mean_basin_volumes_Å3": {"Na": 10.3, "Pr": 19.6, "P": 10.6, "S": 29.6}}, "structure": {"cell": {"a": 11.769, "b": 7.469, "c": 11.222, "beta": 112.03}, "sites": [["Na", "4e", 0.1424, 0.1137, 0.3735], ["Pr", "4e", 0.3428, 0.6092, 0.5875], ["P", "4e", 0.1925, 0.6147, 0.2446], ["P", "4e", 0.3233, 0.1011, 0.7467], ["S", "4e", 0.0912, 0.5084, 0.3354], ["S", "4e", 0.1158, 0.6929, 0.0603], ["S", "4e", 0.2155, 0.211, 0.1294], ["S", "4e", 0.3033, 0.6854, 0.848], ["S", "4e", 0.4059, 0.1868, 0.9313], ["S", "4e", 0.4468, 0.5192, 0.1844]], "relaxed_in": "r²SCAN", "starting_structure": "a measured one from the Crystallography Open Database"}, "ground_state": {"method": "r²SCAN", "program": "our DFT code", "energy_above_hull_meV_per_atom": 0, "magnetic_order_without_4f_moments": "none"}, "run_times": {"this_property": ["Our DFT code, r²SCAN single point with Bader charges (40 atoms, 48 k-points): 35 s on 16 vCPUs (AMD EPYC)."]}}